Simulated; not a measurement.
{"formula": "NiRh14Al", "space_group": "P4/mmm", "property": "relaxed structure and formation energy", "method": {"name": "r²SCAN", "program": "dft", "known_error": "On magnetic metals in our tests, it missed measured formation enthalpies by 0.08 eV per atom and volumes by 2% on average. Its competing phases and elements may have used any of our builds. Put on one zero, their energies agreed within 0.13 meV per atom in nine of ten, but about one magnetic run in fifty ended in another state."}, "notes": ["A learned potential took the relaxation's first steps, and DFT finished it. No distortion of lower symmetry was looked for, except any that an order of spins or orbitals brings, so the crystal may be unstable against one.", "The hull is built from a list of measured and predicted phases of these elements, in the same method. Most of those were relaxed by a learned potential and then loosely by DFT, which in a few left the potential's cell as it was.", "In our tests the cohesive energies of 22 transition metals missed by 0.4 eV per atom on average, and a compound carries its elements' errors in proportion.", "The states at the Fermi level are averaged over about 0.1 eV.", "A label such as Rh1 counts that element's sites, in the structure's order.", "The formation energy is relative to ferromagnetic fcc Ni, fcc Rh and fcc Al.", "Our list of phases has no other structure of this formula, so none was compared.", "r²SCAN can give a metal moments that are too large, or that the real one lacks, and can choose the wrong order."], "structure": {"cell": {"a": 5.352, "c": 7.576}, "sites": [["Ni", "1a", 0, 0, 0], ["Rh", "1b", 0, 0, 0.5], ["Rh", "1d", 0.5, 0.5, 0.5], ["Rh", "2e", 0, 0.5, 0.5], ["Rh", "2f", 0, 0.5, 0], ["Rh", "8r", 0.2491, 0.2491, 0.2493], ["Al", "1c", 0.5, 0.5, 0]], "relaxed_in": "r²SCAN", "before_relaxation": {"source": "a calculated one from the Alexandria database", "space_group": "P4/mmm", "cell": {"a": 5.414, "c": 7.671}, "sites": [["Ni", "1a", 0, 0, 0], ["Rh", "1b", 0, 0, 0.5], ["Rh", "1d", 0.5, 0.5, 0.5], ["Rh", "2e", 0, 0.5, 0.5], ["Rh", "2f", 0, 0.5, 0], ["Rh", "8r", 0.2494, 0.2494, 0.2493], ["Al", "1c", 0.5, 0.5, 0]]}}, "values": {"formation_energy_eV_per_atom": -0.112, "energy_above_hull_meV_per_atom": 36, "cohesive_energy_eV_per_atom": 5.39, "band_gap_eV": 0.0, "states_at_fermi_level_per_eV_per_atom": 1.11, "unenhanced_sommerfeld_coefficient_mJ_per_K2_per_mol_of_atoms": 2.62, "density_g_per_cm3": 11.68, "volume_Å3_per_atom": 13.56, "magnetic_order": "ferromagnetic", "kind_of_order_is_decided_in_this_method": true, "net_moment_μB_per_formula_unit": 2.98, "dimensions_of_bonding": 3, "is_polar": false, "nearest_neighbours_Å": {"Ni–Rh": 2.67, "Rh–Rh": 2.67, "Rh–Al": 2.68}, "neighbours": {"Ni": "12 Rh (8 at 2.67 and 4 at 2.68 Å) [cuboctahedron]", "Rh1, Rh2 and Rh3": "12 Rh at 2.68 to 2.69 Å [cuboctahedron]", "Rh4": "8 Rh at 2.67 Å, 2 Ni at 2.68 Å and 2 Al at 2.68 Å [cuboctahedron]", "Rh5": "10 Rh (4 at 2.67, 3 at 2.68 and 3 at 2.69 Å), 1 Ni at 2.67 Å and 1 Al at 2.68 Å [cuboctahedron]", "Al": "12 Rh at 2.68 Å [cuboctahedron]"}, "shortest_distances_of_other_pairs_Å": {"Ni–Al": 3.78}, "lowest_mixture_of_other_formulas": [{"formula": "Rh", "share_of_atoms": 0.787}, {"formula": "NiRh6Al5", "space_group": "Cmmm", "share_of_atoms": 0.15, "formation_energy_eV_per_atom": -0.989, "structure_is_by_analogy": true}, {"formula": "Ni4Rh", "space_group": "I4/m", "share_of_atoms": 0.062, "formation_energy_eV_per_atom": -0.002, "structure_is_from": "Alexandria"}], "energy_above_that_mixture_meV_per_atom": 36}, "run_times": {"relaxation_and_ground_state": ["The learned potential PET-OMat, first guess at the structure, which DFT may not use (16 atoms): 7 s on 4 vCPUs (AMD EPYC).", "r²SCAN single point, 5 runs (16 atoms): from 21 s (150 k-points, light settings) to 49 s (200 k-points, spin-polarised, light settings) on 4 vCPUs (Intel Xeon), summing to 3.2 min.", "r²SCAN single point, 9 runs (spin-polarised): from 16 s (32 atoms, 75 k-points, light settings) to 2.3 min (64 atoms, 48 k-points, light settings) on 16 vCPUs, summing to 8.4 min.", "r²SCAN relaxation (16 atoms, 245 k-points, spin-polarised, 4 steps): 25 s on 16 vCPUs (Intel Xeon).", "r²SCAN single point with band energies (16 atoms, 972 k-points, bands at 100 k-points, spin-polarised): 69 s on 16 vCPUs (Intel Xeon).", "Together these used 2.9 vCPU-hours."]}}